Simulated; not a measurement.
{"formula": "CrAl3", "space_group": "Pmmn", "property": "band gap", "method": {"name": "HSE06, without phonons or spin–orbit coupling", "program": "dft", "known_error": "In our tests HSE06 closed several narrow gaps, of up to 0.3 eV, and an optical one of 0.75 eV. A zero can also be false where the real crystal has a lower symmetry."}, "notes": ["The remaining notes are on the crystal's structure and ground state.", "r²SCAN puts the magnetic metals Cr, Fe and Co too low in energy beside many of their compounds, so one that has been made can seem unstable, most of all where that element is among its competing phases.", "r²SCAN can give a metal moments that are too large, or that the real one lacks, and can choose the wrong order."], "caution": "The crystal's structure or ground state is in some doubt; see the notes after the results.", "values": {"band_gap_eV": 0.0}, "structure": {"origin_choice": 2, "cell": {"a": 5.4, "b": 13.474, "c": 4.854}, "sites": [["Cr", "2a", 0.25, 0.25, 0.0376], ["Cr", "4e", 0.25, 0.5819, 0.6529], ["Al", "2b", 0.25, 0.75, 0.9617], ["Al", "4e", 0.25, 0.0837, 0.3436], ["Al", "4f", 0.0027, 0.25, 0.5292], ["Al", "8g", 0.0006, 0.5841, 0.1542]], "relaxed_in": "r²SCAN", "starting_structure": "a calculated one from the Alexandria database"}, "ground_state": {"method": "r²SCAN", "program": "dft", "energy_above_hull_meV_per_atom": 22, "band_gap_eV": 0.0, "magnetic_order": "antiferromagnetic"}, "notes_on_the_results": {"notes": ["The remaining notes are on the crystal's structure and ground state.", "The crystal lies 22 meV per atom above another structure of this formula, one from the Materials Project in space group I4/mmm."]}, "run_times": {"this_property": ["HSE06 single point with band energies (48 atoms, 20 k-points, bands at 16 k-points, spin-polarised): 2.6 min on 32 vCPUs (Intel Xeon).", "HSE06 single point (48 atoms, 20 k-points, spin-polarised): 47 s on 32 vCPUs (Intel Xeon).", "Together these used 1.8 vCPU-hours."]}}